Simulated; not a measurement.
{"material": "amorphous SiO₂/largely crystalline HfO₂ with an oxide layer of Tm", "family": "dipole layers between amorphous silica and largely crystalline hafnia", "design": {"dopant": "Tm", "codopant": null, "share": 50}, "added_cations_1e14_per_cm2": {"Tm": 7.26}, "method": "Learned potentials made this structure. NEP89 quenched the two films, and PET-MAD relaxed them, and then, with every mass set to 25 u, melted the middle of the stack at 5000 K, held it at 3200 K for 4.5 ps, cooled it to 1400 K in 9 ps and then to 100 K, and relaxed it. r²SCAN in our DFT code at 500 eV (PAW, Γ point, dipole correction) then relaxed it for up to 12 steps, towards 0.12 eV/Å. Atoms tagged 0 stayed where the potentials put them, and those tagged 2 moved as one body. The undoped stacks' and crystalline oxides' values were calculated beforehand in our DFT code, with the same PAW files. A threshold shift is the vacuum step of a blank, which is the same stack with a layer of HfO₂, less this stack's. The learned potential is poor for open 4f shells, so it melted Lu in place of Tm, and only the DFT relaxation tells the two apart. There Tm is trivalent, with its 4f electrons held in the core, so their levels are left out of the gap.", "check_against_measurements": "This method missed its check: for six elements, differences between mean shifts were 0.32 V off, where 0.25 was allowed and predicting no change gives 0.44. That supports a large change's direction, and not its size. The other quantities are unchecked. No measured shift was compared for Tm.", "limits": "There is no silicon channel, gate metal or fixed charge, and the layer was put at the interface by hand. The potentials have no explicit long-range electrostatics. PET-MAD's energies favour large dipoles more than r²SCAN's do, so it probably exaggerates differences between layers. The slab's free faces can set its gap. The melt's height is fixed by an assumed volume for each oxide, which the added thickness mostly repeats.", "note": "This is one small glass. Its step scatters from glass to glass by 0.6 to 1.2 V, depending on the layer, so only the mean of many is a prediction. A state's shares are as our DFT code divides it among the atoms, and another division would give other shares.", "caution": "Some of these results are doubtful; see the notes after them.", "zero_of_the_shifts": "The blank only adds HfO₂ to HfO₂, which should shift nothing, yet its vacuum step lies 0.26 ± 0.05 V from that of the stack with no layer, for an unknown cause. So the zero of these shifts is unsure by about that much, and those from the blank were mostly more negative than the measured ones.", "threshold_shift_of_all_cells_V": {"mean": -0.266, "standard_error": 0.083, "cells": 126, "mean_from_the_stack_with_no_layer": -0.01}, "r2SCAN": {"vacuum_step_hafnia_less_silica_eV": -2.178, "slab_gap_eV": 4.108, "highest_filled_state_shares": {"O": 0.95, "Si": 0.04, "Hf": 0.0, "Tm": 0.01}, "lowest_empty_state_shares": {"O": 0.4, "Si": 0.0, "Hf": 0.6, "Tm": 0.0}, "threshold_shift_V": 0.901, "largest_force_left_eV_per_angstrom": 0.118, "dopants": {"Tm": {"effective_coordination_number": 5.14, "oxygen_bond_angstrom": 2.201, "share_of_its_oxygens_on_Si": 0.65, "share_of_its_oxygens_on_Hf": 0.39}}, "Si_O_Si_bridges": 38, "oxygens_on_one_Si": 20, "O_O_bonds": 0}, "structure_from_the_learned_potentials": {"cell_angstrom": [10.5, 10.5, 29.0], "elements": "O O O O O O Si O Si Si Si O O O O O Si Si Si O O O O O O Si Si Si O O O Si O O O O Si O O O O Si O O O O Si Si O O Si Si O O Si O O O O O Si Si Si Si O O O Si O O O Si O O Hf O O Hf Hf Hf O O O Hf O O O O Hf O O O Hf O O Hf O O O O Hf O Hf O O Hf O O O O O O Hf Hf Hf O Hf Hf O O O Hf Hf O Hf O O O Hf O Hf O O O O O O O O Hf Hf O O Hf O Tm Tm O Tm O O O O O Tm O Tm Tm O Tm Tm O O O", "tags": "01000110010010111010110110011101111010000110111101110000110000011010101022221112112112212212212122211122122221112211111112221112121121212122221111111111111111111111", "positions_angstrom": [[2.609, 7.785, 8.276], [5.689, 7.898, 11.168], [5.663, 5.964, 8.493], [4.306, 8.141, 6.328], [8.296, 1.01, 6.165], [7.1, 9.759, 9.928], [8.019, 8.51, 13.522], [8.242, 5.737, 7.488], [5.286, 4.387, 8.427], [9.416, 2.779, 11.032], [10.488, 8.053, 6.442], [6.395, 3.799, 7.418], [3.813, 1.7, 12.726], [2.153, 3.563, 5.708], [5.46, 3.751, 9.91], [1.077, 9.74, 9.618], [3.033, 2.695, 13.769], [8.825, 5.439, 6.002], [1.253, 8.128, 9.183], [3.838, 4.085, 7.765], [5.043, 0.799, 10.477], [10.13, 4.136, 16.307], [0.274, 1.742, 5.998], [7.988, 3.341, 10.493], [3.316, 6.659, 13.118], [6.728, 1.001, 6.495], [0.624, 3.317, 6.242], [2.933, 7.484, 14.501], [7.758, 7.115, 9.719], [9.828, 1.233, 10.648], [6.477, 1.127, 8.123], [5.876, 0.112, 9.259], [6.268, 1.627, 15.071], [6.282, 2.418, 12.116], [5.915, 0.086, 12.978], [6.797, 8.0, 7.512], [1.228, 3.505, 9.317], [1.538, 8.068, 5.924], [9.853, 0.628, 8.192], [2.889, 5.972, 6.253], [6.051, 10.086, 6.071], [8.826, 3.14, 16.414], [1.473, 1.872, 9.362], [4.785, 4.361, 5.348], [9.363, 2.793, 12.653], [2.321, 4.47, 9.959], [5.185, 1.17, 12.048], [0.353, 0.681, 9.46], [9.567, 6.902, 5.704], [0.019, 3.81, 10.447], [0.111, 6.91, 14.632], [7.149, 8.302, 10.66], [9.976, 4.324, 5.672], [4.895, 9.647, 8.393], [7.15, 6.618, 8.305], [6.222, 2.207, 5.511], [9.159, 7.64, 14.366], [1.234, 7.242, 10.51], [7.487, 4.775, 5.239], [0.604, 3.731, 7.796], [3.409, 4.463, 6.231], [5.507, 8.925, 7.074], [6.265, 3.812, 5.797], [6.54, 3.737, 11.126], [3.616, 8.967, 14.577], [0.049, 7.833, 8.094], [8.704, 4.745, 18.288], [2.859, 7.511, 6.693], [2.133, 3.809, 13.025], [9.984, 9.557, 6.093], [8.19, 8.381, 11.934], [9.77, 0.587, 6.586], [8.819, 3.524, 21.747], [1.826, 8.775, 21.754], [7.07, 10.189, 22.232], [3.57, 1.129, 23.761], [1.833, 1.799, 14.49], [3.568, 0.691, 18.342], [1.835, 3.425, 19.567], [5.321, 2.276, 23.335], [3.516, 9.908, 20.13], [5.495, 7.193, 17.99], [3.575, 8.82, 23.712], [0.212, 0.658, 18.308], [0.079, 10.412, 16.358], [1.823, 6.053, 21.944], [7.072, 6.38, 23.756], [8.838, 2.102, 17.731], [7.071, 4.939, 22.231], [1.822, 3.525, 21.75], [0.21, 7.402, 19.234], [5.325, 3.522, 21.748], [3.571, 10.188, 22.236], [7.09, 7.344, 19.988], [8.821, 8.773, 21.75], [7.022, 6.003, 18.482], [0.073, 6.38, 23.759], [5.32, 0.802, 21.947], [7.072, 1.13, 23.757], [0.074, 4.662, 20.056], [10.431, 5.745, 17.936], [3.398, 7.425, 19.403], [8.821, 2.277, 23.332], [3.573, 3.571, 23.706], [3.614, 4.642, 20.035], [1.824, 7.524, 23.336], [1.822, 0.803, 21.946], [0.071, 1.131, 23.759], [3.574, 6.378, 23.757], [3.806, 0.533, 16.282], [6.575, 7.998, 14.079], [6.935, 4.689, 20.095], [0.072, 10.19, 22.235], [3.572, 4.939, 22.23], [8.835, 8.47, 19.643], [7.077, 10.042, 16.552], [5.29, 3.334, 19.624], [5.525, 3.035, 16.163], [7.108, 2.137, 19.739], [8.5, 7.343, 17.853], [5.339, 4.543, 17.871], [5.322, 7.525, 23.332], [1.822, 2.276, 23.334], [0.071, 8.821, 23.71], [5.254, 8.451, 19.63], [0.138, 9.902, 20.079], [3.618, 2.155, 19.771], [8.822, 0.8, 21.944], [1.83, 8.612, 19.698], [5.32, 8.774, 21.748], [7.025, 0.52, 18.371], [7.106, 9.85, 20.066], [5.322, 6.051, 21.942], [0.018, 2.147, 19.748], [7.069, 8.822, 23.707], [1.832, 1.924, 18.018], [7.072, 3.573, 23.708], [5.256, 9.96, 18.35], [0.069, 3.572, 23.706], [0.072, 4.94, 22.232], [8.822, 7.525, 23.335], [8.823, 6.052, 21.945], [5.395, 1.956, 17.882], [8.838, 3.273, 19.684], [1.332, 8.003, 14.362], [8.915, 9.082, 16.285], [5.475, 10.049, 15.104], [1.753, 4.886, 18.081], [1.759, 5.589, 11.668], [8.391, 9.957, 14.139], [1.931, 9.834, 18.071], [7.365, 3.854, 16.193], [6.393, 5.014, 12.062], [0.311, 5.629, 13.686], [0.25, 3.457, 14.22], [8.9, 9.997, 18.315], [5.443, 6.709, 12.753], [3.657, 5.98, 17.816], [4.037, 3.379, 14.872], [2.013, 10.367, 15.424], [7.811, 1.438, 13.627], [0.111, 6.833, 16.251], [9.117, 2.213, 15.112], [3.227, 6.65, 15.843]]}, "structure_after_r2SCAN": {"cell_angstrom": [10.5, 10.5, 29.0], "elements": "O O O O O O Si O Si Si Si O O O O O Si Si Si O O O O O O Si Si Si O O O Si O O O O Si O O O O Si O O O O Si Si O O Si Si O O Si O O O O O Si Si Si Si O O O Si O O O Si O O Hf O O Hf Hf Hf O O O Hf O O O O Hf O O O Hf O O Hf O O O O Hf O Hf O O Hf O O O O O O Hf Hf Hf O Hf Hf O O O Hf Hf O Hf O O O Hf O Hf O O O O O O O O Hf Hf O O Hf O Tm Tm O Tm O O O O O Tm O Tm Tm O Tm Tm O O O", "tags": "01000110010010111010110110011101111010000110111101110000110000011010101022221112112112212212212122211122122221112211111112221112121121212122221111111111111111111111", "positions_angstrom": [[2.609, 7.785, 8.276], [5.668, 7.874, 11.082], [5.663, 5.964, 8.493], [4.306, 8.141, 6.328], [8.296, 1.01, 6.165], [7.102, 9.767, 9.912], [7.969, 8.382, 13.425], [8.242, 5.737, 7.488], [5.286, 4.387, 8.427], [9.386, 2.714, 10.973], [10.488, 8.053, 6.442], [6.395, 3.799, 7.418], [3.748, 1.536, 12.66], [2.153, 3.563, 5.708], [5.432, 3.729, 9.899], [1.079, 9.701, 9.635], [2.936, 2.526, 13.671], [8.825, 5.439, 6.002], [1.252, 8.098, 9.179], [3.838, 4.085, 7.765], [4.998, 0.802, 10.403], [10.008, 3.96, 16.195], [0.274, 1.742, 5.998], [7.952, 3.237, 10.416], [3.218, 6.482, 12.986], [6.728, 1.001, 6.495], [0.624, 3.317, 6.242], [2.834, 7.292, 14.362], [7.781, 7.101, 9.7], [9.833, 1.173, 10.641], [6.477, 1.127, 8.123], [5.877, 0.108, 9.234], [6.226, 1.419, 14.983], [6.217, 2.37, 12.087], [5.894, -0.017, 12.84], [6.797, 8.0, 7.512], [1.224, 3.446, 9.293], [1.538, 8.068, 5.924], [9.853, 0.628, 8.192], [2.889, 5.972, 6.253], [6.051, 10.086, 6.071], [8.701, 2.959, 16.276], [1.474, 1.823, 9.341], [4.785, 4.361, 5.348], [9.277, 2.735, 12.585], [2.317, 4.405, 9.926], [5.142, 1.103, 11.975], [0.358, 0.634, 9.452], [9.567, 6.902, 5.704], [0.006, 3.754, 10.429], [0.025, 6.742, 14.538], [7.13, 8.29, 10.599], [9.976, 4.324, 5.672], [4.895, 9.647, 8.393], [7.15, 6.618, 8.305], [6.222, 2.207, 5.511], [9.076, 7.452, 14.235], [1.196, 7.183, 10.484], [7.487, 4.775, 5.239], [0.604, 3.731, 7.796], [3.409, 4.463, 6.231], [5.507, 8.925, 7.074], [6.265, 3.812, 5.797], [6.531, 3.67, 11.087], [3.551, 8.751, 14.406], [0.049, 7.833, 8.094], [8.57, 4.519, 18.151], [2.859, 7.511, 6.693], [2.053, 3.644, 12.925], [9.984, 9.557, 6.093], [8.186, 8.341, 11.852], [9.77, 0.587, 6.586], [8.678, 3.234, 21.566], [1.686, 8.485, 21.573], [6.929, 9.899, 22.051], [3.429, 0.839, 23.58], [1.735, 1.626, 14.376], [3.439, 0.437, 18.161], [1.703, 3.16, 19.384], [5.18, 1.986, 23.154], [3.373, 9.644, 19.957], [5.358, 6.944, 17.826], [3.434, 8.53, 23.531], [0.091, 0.411, 18.145], [-0.038, 10.211, 16.203], [1.682, 5.763, 21.763], [6.932, 6.09, 23.576], [8.679, 1.902, 17.572], [6.93, 4.648, 22.05], [1.681, 3.235, 21.569], [0.064, 7.16, 19.085], [5.184, 3.232, 21.567], [3.43, 9.898, 22.055], [6.954, 7.076, 19.835], [8.68, 8.483, 21.57], [6.888, 5.76, 18.321], [-0.068, 6.089, 23.578], [5.179, 0.511, 21.766], [6.931, 0.84, 23.576], [-0.058, 4.404, 19.88], [10.304, 5.493, 17.793], [3.248, 7.172, 19.215], [8.68, 1.986, 23.151], [3.432, 3.281, 23.525], [3.482, 4.383, 19.852], [1.683, 7.234, 23.156], [1.681, 0.513, 21.765], [-0.07, 0.841, 23.578], [3.433, 6.088, 23.576], [3.686, 0.3, 16.115], [6.512, 7.89, 13.962], [6.792, 4.424, 19.923], [-0.069, 9.9, 22.054], [3.431, 4.648, 22.05], [8.692, 8.218, 19.468], [6.944, 9.773, 16.427], [5.161, 3.067, 19.448], [5.44, 2.83, 16.022], [6.973, 1.871, 19.593], [8.353, 7.11, 17.692], [5.227, 4.294, 17.706], [5.182, 7.235, 23.152], [1.681, 1.986, 23.154], [-0.07, 8.531, 23.529], [5.108, 8.192, 19.452], [0.015, 9.651, 19.914], [3.49, 1.895, 19.592], [8.681, 0.51, 21.763], [1.69, 8.363, 19.515], [5.179, 8.483, 21.567], [6.882, 0.266, 18.207], [6.96, 9.576, 19.889], [5.182, 5.76, 21.761], [-0.125, 1.895, 19.574], [6.928, 8.532, 23.526], [1.701, 1.686, 17.847], [6.931, 3.283, 23.528], [5.113, 9.712, 18.192], [-0.072, 3.282, 23.525], [-0.069, 4.65, 22.051], [8.682, 7.235, 23.154], [8.682, 5.762, 21.764], [5.281, 1.711, 17.715], [8.694, 3.014, 19.506], [1.238, 7.838, 14.25], [8.812, 8.856, 16.151], [5.4, 9.858, 14.931], [1.621, 4.631, 17.917], [1.645, 5.47, 11.602], [8.337, 9.807, 14.079], [1.801, 9.593, 17.89], [7.261, 3.703, 16.024], [6.456, 4.96, 12.016], [0.241, 5.465, 13.602], [0.18, 3.297, 14.14], [8.777, 9.775, 18.168], [5.365, 6.616, 12.617], [3.529, 5.711, 17.659], [3.938, 3.201, 14.776], [1.89, 10.15, 15.245], [7.765, 1.286, 13.492], [0.005, 6.669, 16.15], [9.044, 2.034, 14.996], [3.09, 6.446, 15.697]]}, "notes_on_the_results": {"known_limit": "Where our DFT code holds a lanthanide's 4f shell in the core, it uses pslibrary's PAW files with an added f projector. That projector was set by agreement with VASP, so a repeat in VASP isn't wholly independent. "}, "run_times": ["melt and quench of 2 cells with the learned potential PET-MAD, 64 runs (164 atoms): 2,026 to 4,630 s each on 4 vCPUs (AMD EPYC, Intel Xeon).", "r²SCAN relaxation in our DFT code, 127 runs (164 atoms): 117 to 1,345 s each on 16 vCPUs (AMD EPYC, Intel Xeon).", "HSE06 single point in our DFT code, 4 runs (164 atoms): 503 to 930 s each on 16 vCPUs (AMD EPYC, Intel Xeon)."]}